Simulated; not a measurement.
{"material": "amorphous Hf₈₀Si₂₀ oxide", "family": "optical oxide films and glasses", "design": {"base": "Hf", "second": "Si", "second_percent": 20, "third": null, "third_percent": 0, "fourth": null, "fourth_percent": 0}, "nominal_atomic_percent": {"Hf": 26.67, "O": 66.67, "Si": 6.67}, "method": "One cell of this glass, which learned potentials quenched from the melt and DFT then relaxed. One cell's values scatter about the glass's. Springs kept the hot anions from pairing. So fast a quench leaves more disorder than a real glass has, and the composition may really crystallise or unmix. VASP then calculated the cells in r²SCAN+rVV10 at one k-point, without spin. A cell counts as relaxed if no force is over 0.15 eV/Å. A learned potential proposes how the ions follow a strain or a field, and directions in which it slides are pinned. That can leave one cell's modulus a fifth too high. The moduli are Voigt's averages, an upper bound. Neighbours are counted within 1.32 times the cation's usual distance to its three nearest anions, and their means are over the cations. The mean bond length averages each kind of bond's median. The formation energy is from the elements' crystals and molecules, whose runs had their own cutoff and k-meshes, with no correction. The electrons' responses are plain r²SCAN's. The spectrum is of independent electrons on a finer mesh, with the empty bands raised by HSE06's shift. Tauc's line is fitted where α is 30,000 to 200,000 per cm, and no gap is given where it ends well below the cells' lowest transitions. The index is at 633 nm, from ε∞ in a finite field, with that spectrum's dispersion.", "check_against_measurements": {"summary": "Against measurements on dense films and bulk glasses of oxides and oxynitrides, this method's mean error, and its root-mean-square error in a change, were: density 1% low and 5% (45 cases); Young's modulus 18% low and 21% (29 cases); index 1% high and 3% (34 cases); dielectric constant κ 3% low and 37% (76 cases); Tauc gap 13% low and 23% (31 cases, and 1 with no value). Over amorphous materials of all sorts, they were 1% high and 2% for 50 bond lengths, and 1% high and 13% for 53 coordination numbers. No formation energy or thermal conductivity was compared.", "properties": {"density": {"bar": "met", "least_change_taken_as_resolved": "12%"}, "Young's modulus": {"bar": "missed, with an error in a change of 21% (23% among films), against a bar of 11% and 64% for predicting no change", "least_change_taken_as_resolved": "26%"}, "refractive index": {"bar": "missed, with an error in a change of 4.1% among films, against a bar of 3.5% and 19% for predicting no change", "least_change_taken_as_resolved": "7%"}, "dielectric constant κ": {"bar": "missed, with an error in a change of 37% (45% among films), against a bar of 15% and 90% for predicting no change", "least_change_taken_as_resolved": "57%"}, "Tauc gap": {"bar": "missed, with an error in a change of 23%, against a bar of 9% and 39% for predicting no change", "least_change_taken_as_resolved": "26%"}, "mean bond length": {"bar": "missed, with an error in a change of 2.7% among films, against a bar of 2% and 22% for predicting no change", "least_change_taken_as_resolved": "4%"}, "mean coordination number": {"bar": "missed, with an error in a change of 13% (15% among films), against a bar of 10% and 69% for predicting no change", "least_change_taken_as_resolved": "17%"}}}, "atoms_in_the_cell": {"Hf": 27, "O": 68, "Si": 7}, "density_g_per_cm3": 7.676, "mean_coordination": 5.618, "mean_bond_length_angstrom": 2.019, "formation_energy_ev_per_atom": -3.536, "failures": ["It gave no elastic constants. They came out unstable, which this method's noise can cause."], "structure_from_the_learned_potential": {"cubic_cell_side_angstrom": 10.991, "positions_angstrom": {"Hf": [[7.761, 5.461, 4.8], [4.213, 10.725, 8.818], [10.736, 8.91, 3.404], [9.276, 6.386, 1.255], [4.334, 3.432, 8.018], [4.875, 3.183, 0.311], [7.211, 8.542, 2.677], [2.109, 6.252, 7.263], [5.284, 0.062, 1.57], [10.752, 1.45, 2.645], [8.711, 0.047, 5.0], [1.949, 9.33, 6.143], [5.738, 2.627, 4.64], [8.176, 3.398, 1.833], [1.866, 3.363, 5.347], [3.433, 8.625, 3.199], [5.603, 6.036, 1.829], [7.666, 4.407, 9.507], [6.876, 1.36, 7.617], [2.993, 1.128, 3.289], [4.645, 6.374, 5.35], [2.207, 10.785, 0.28], [5.398, 10.29, 5.225], [1.263, 1.084, 7.764], [2.379, 5.79, 1.947], [8.156, 0.398, 0.155], [9.642, 8.035, 6.827]], "O": [[3.962, 6.476, 3.341], [0.098, 6.04, 2.492], [10.309, 7.546, 0.052], [1.563, 5.238, 0.235], [2.062, 5.314, 5.558], [5.174, 1.579, 8.873], [7.703, 8.31, 7.399], [9.769, 9.262, 5.286], [9.186, 7.945, 2.689], [4.079, 5.135, 7.022], [9.596, 1.861, 4.521], [2.81, 10.589, 7.449], [4.828, 6.959, 0.255], [9.623, 10.106, 10.974], [3.279, 3.664, 9.913], [5.727, 4.641, 4.528], [9.15, 6.591, 5.534], [5.781, 6.881, 8.8], [1.538, 8.564, 4.252], [4.274, 10.687, 10.899], [3.66, 2.646, 4.541], [5.25, 8.998, 2.269], [3.313, 7.658, 6.502], [6.886, 1.014, 5.502], [8.541, 5.102, 2.906], [0.461, 9.457, 1.636], [4.035, 4.681, 1.414], [0.658, 10.838, 6.333], [9.193, 1.682, 1.232], [6.441, 1.627, 0.532], [1.339, 4.868, 8.549], [4.134, 8.769, 9.254], [7.363, 7.044, 1.129], [10.364, 3.444, 2.313], [8.813, 0.462, 6.962], [1.733, 4.265, 3.202], [6.583, 6.829, 3.566], [0.731, 7.737, 6.97], [2.419, 0.822, 9.551], [5.709, 4.1, 9.533], [5.573, 10.61, 7.212], [7.153, 2.625, 3.255], [7.984, 2.756, 8.618], [8.111, 5.898, 8.308], [3.173, 6.329, 9.323], [1.377, 1.142, 1.565], [2.457, 7.721, 1.746], [9.934, 9.396, 8.294], [7.936, 0.135, 9.157], [10.755, 4.263, 4.735], [6.454, 6.35, 6.289], [4.898, 8.407, 4.836], [8.453, 3.788, 5.828], [7.236, 9.772, 4.32], [1.235, 1.76, 4.084], [8.866, 4.676, 0.153], [5.147, 0.688, 3.618], [10.591, 0.91, 8.873], [4.033, 1.858, 1.618], [0.127, 2.689, 6.548], [5.745, 2.858, 6.702], [2.654, 2.562, 7.115], [1.153, 9.452, 10.259], [7.198, 10.234, 1.408], [3.183, 10.403, 2.144], [6.457, 4.308, 1.086], [9.854, 10.731, 3.26], [3.288, 10.431, 4.746]], "Si": [[2.279, 4.971, 9.844], [4.497, 7.293, 9.709], [0.131, 4.576, 3.18], [9.429, 10.889, 8.4], [9.877, 3.104, 5.557], [10.843, 9.063, 0.14], [6.978, 6.936, 7.732]]}}, "structure_relaxed_by_dft": {"cubic_cell_side_angstrom": 10.971, "positions_angstrom": {"Hf": [[7.704, 5.443, 4.771], [4.186, 10.724, 8.821], [10.736, 8.888, 3.353], [9.248, 6.374, 1.249], [4.334, 3.423, 8.005], [4.875, 3.163, 0.286], [7.195, 8.525, 2.674], [2.117, 6.256, 7.258], [5.286, 0.066, 1.577], [10.745, 1.469, 2.655], [8.72, 0.034, 4.987], [1.94, 9.326, 6.144], [5.73, 2.602, 4.637], [8.179, 3.387, 1.816], [1.881, 3.367, 5.341], [3.424, 8.603, 3.19], [5.601, 6.002, 1.82], [7.665, 4.407, 9.475], [6.868, 1.334, 7.598], [2.988, 1.135, 3.28], [4.586, 6.331, 5.332], [2.184, 10.733, 0.309], [5.397, 10.248, 5.219], [1.243, 1.088, 7.761], [2.384, 5.776, 1.939], [8.149, 0.397, 0.156], [9.619, 8.002, 6.784]], "O": [[3.948, 6.464, 3.304], [0.091, 6.066, 2.518], [10.292, 7.52, 0.038], [1.537, 5.22, 0.238], [2.21, 5.338, 5.51], [5.165, 1.591, 8.889], [7.664, 8.306, 7.329], [9.77, 9.219, 5.233], [9.166, 7.95, 2.652], [4.086, 5.145, 7.068], [9.597, 1.863, 4.529], [2.79, 10.597, 7.435], [4.789, 6.954, 0.272], [9.608, 10.082, 10.894], [3.266, 3.66, 9.881], [5.676, 4.623, 4.515], [9.107, 6.563, 5.494], [5.777, 6.885, 8.801], [1.544, 8.588, 4.239], [4.258, 10.685, 10.897], [3.657, 2.64, 4.536], [5.245, 9.002, 2.283], [3.31, 7.686, 6.548], [6.889, 0.997, 5.486], [8.525, 5.105, 2.893], [0.474, 9.492, 1.576], [4.027, 4.665, 1.384], [0.617, 10.815, 6.338], [9.2, 1.672, 1.24], [6.455, 1.626, 0.536], [1.309, 4.872, 8.52], [4.115, 8.77, 9.249], [7.334, 7.025, 1.121], [10.342, 3.46, 2.344], [8.785, 0.41, 6.954], [1.73, 4.269, 3.2], [6.558, 6.803, 3.552], [0.717, 7.704, 6.922], [2.393, 0.806, 9.555], [5.712, 4.108, 9.508], [5.543, 10.609, 7.201], [7.163, 2.653, 3.272], [7.97, 2.739, 8.608], [8.102, 5.905, 8.272], [3.146, 6.327, 9.312], [1.41, 1.147, 1.601], [2.399, 7.721, 1.754], [9.893, 9.327, 8.288], [7.889, 0.111, 9.141], [10.777, 4.264, 4.771], [6.406, 6.312, 6.277], [4.874, 8.36, 4.832], [8.426, 3.784, 5.815], [7.235, 9.733, 4.321], [1.243, 1.78, 4.1], [8.85, 4.662, 0.153], [5.156, 0.684, 3.62], [10.545, 0.889, 8.865], [4.057, 1.864, 1.632], [0.128, 2.686, 6.569], [5.734, 2.837, 6.686], [2.656, 2.564, 7.102], [1.177, 9.402, 10.185], [7.205, 10.208, 1.415], [3.188, 10.383, 2.152], [6.451, 4.284, 1.066], [9.876, 10.718, 3.253], [3.3, 10.411, 4.75]], "Si": [[2.252, 4.958, 9.821], [4.478, 7.288, 9.697], [0.129, 4.601, 3.205], [9.393, 10.825, 8.405], [9.861, 3.105, 5.574], [10.834, 9.037, 0.081], [6.948, 6.932, 7.699]]}}, "run_times": ["melt and quench on the learned potential PET-MAD-S 1.6, 4 runs (99 to 102 atoms): 4,720 to 8,307 s each on 4 vCPUs (AMD EPYC, Intel Xeon).", "r²SCAN+rVV10 relaxation in VASP, 6 runs (99 to 102 atoms): 295 to 596 s each on 16 vCPUs (AMD EPYC).", "r²SCAN response to a field in VASP, 4 runs (99 to 102 atoms): 1,277 to 1,875 s each on 16 vCPUs (AMD EPYC).", "r²SCAN+rVV10 force constants in VASP, 4 runs (99 to 102 atoms): 483 to 808 s each on 16 vCPUs (AMD EPYC, Intel Xeon).", "r²SCAN+rVV10 elastic constants in VASP, 5 runs (99 to 102 atoms): 859 to 2,600 s each on 16 vCPUs (AMD EPYC, Intel Xeon).", "HSE06 levels in VASP, 4 runs (99 to 102 atoms): 155 to 281 s each on 16 vCPUs (AMD EPYC, Intel Xeon).", "r²SCAN optical spectrum in VASP, 4 runs (99 to 102 atoms): 449 to 771 s each on 16 vCPUs (AMD EPYC, Intel Xeon).", "melt and quench on the learned potential PET-MAD-S 1.6 (with VASP's single points, to correct its pressure), 2 runs (102 atoms): 6,279 to 7,161 s each on 4 vCPUs (AMD EPYC).", "r²SCAN+rVV10 elastic constants in VASP, with no result: 1,302 s on 16 vCPUs (AMD EPYC)."]}